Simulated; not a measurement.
{"formula": "RaMgBiH", "space_group": "P3m1", "property": "refractive index and optical absorption", "method": {"name": "r²SCAN with spin–orbit coupling, by independent particles, with the shift that would give HSE06's gap without the coupling, and without excitons, local fields or phonons", "program": "dft", "known_error": "In our tests it missed 15 measured gaps of compounds of Tl, Pb or Bi by 0.4 eV on average, mostly too low, and eight refractive indices were 4% too high."}, "notes": ["Each transition is smeared by 0.1 eV, which limits how well an onset is placed.", "The remaining notes are on the crystal's structure and ground state.", "Nearly all the compounds of Ra from which the hull is built are copies of like elements' compounds, so a missing competing phase is likelier than usual.", "Without spin–orbit coupling, the gap in r²SCAN+rVV10 of a compound of Pb, Bi or Po can be far wider than the real one, as it is in PbTe and Bi₂Te₃.", "With spin–orbit coupling a gap in r²SCAN+rVV10 is usually too narrow, so it needn't be nearer the real one than the gap without."], "caution": "Some of these results are doubtful; see the notes after them.", "structure": {"cell": {"a": 4.869, "c": 5.452}, "sites": [["Ra", "1a", 0, 0, 0], ["Mg", "1b", "1/3", "2/3", 0.4378], ["Bi", "1c", "2/3", "1/3", 0.5436], ["H", "1b", "1/3", "2/3", 0.0905]], "relaxed_in": "r²SCAN+rVV10", "starting_structure": "a guess, made by putting other elements into another crystal's structure, with its cell estimated from like compounds, by learned potentials and a fit to DFT's volumes"}, "values": {"refractive_index_at_long_wavelengths": 2.99, "electronic_permittivity": 8.95, "refractive_index_at_589_nm": 3.86, "refractive_index_at_589_nm_by_polarisation": {"across c": 4.05, "along c": 3.49}, "birefringence_at_long_wavelengths": 0.292, "birefringence_at_589_nm": 0.557, "abbe_number": null, "onset_of_direct_absorption_at_1_per_μm_eV": 1.73, "onset_above_band_gap_eV": 0.25, "onset_of_direct_absorption_at_10_per_μm_eV": 2.15, "direct_absorption_at_589_nm_per_μm": 9.1, "efficiency_of_an_ideal_solar_cell_0.5_μm_thick_by_direct_absorption_percent": 23.0}, "ground_state": {"method": "r²SCAN+rVV10", "program": "dft", "energy_above_hull_meV_per_atom": 0, "magnetic_order": "none"}, "notes_on_the_results": {"notes": ["Every transition is moved up by 0.10 eV, which without the coupling would make the least direct gap 2.17 eV, as in HSE06. The coupling narrows r²SCAN's least direct gap by 0.43 eV, to 1.63 eV, which the shift makes 1.73 eV. It narrows r²SCAN's band gap by 0.51 eV, and the same change turns the 2.00 eV in HSE06 into 1.48 eV.", "Some polarisation reaches 1 per μm at 1.73 eV, and at 2.10 eV all of them do, a spread of 0.36 eV. By axis, it is first reached at 1.73 eV across c and 2.10 eV along c.", "Up to 9 eV, the mean ε₂, smoothed by 0.1 eV, has a peak of 16 at 3.2 eV.", "Light of 589 nm lies above the direct gap, so the index there is the real part of a complex one, which we haven't tested and which can change fast with the wavelength. The mean index rises by 0.1251 from 656 to 486 nm, for an Abbe number of 22.9, which doesn't count, since the crystal absorbs at or near those wavelengths.", "Sunlight (AM1.5G) offers 29.6 mA/cm² above the band gap of 1.48 eV, of which a film 500 nm thick on a mirror, with no reflection at its front, absorbs 21.3 by direct transitions. With only the radiative loss of a perfect absorber with that gap, a film's efficiency would be 23.0%.", "Without the coupling, by the same functional and shift, absorption would reach 1 per μm at 2.17 eV, which is 0.17 eV above its band gap of 2.00 eV; the spread between polarisations would be 0.25 eV; the index at 589 nm would be 3.67; a film's efficiency would be 17.2%."]}, "run_times": {"this_property": ["r²SCAN single point, 2 runs (4 atoms): 7 s (5×5×5 k-mesh) and 12 s (448 k-points) on 4 vCPUs (Intel Xeon).", "r²SCAN single point with band energies, 2 runs (4 atoms, 5×5×5 k-mesh): 9 s (bands at 17 k-points) and 16 s (bands at 75 k-points) on 4 vCPUs (Intel Xeon).", "HSE06 single point with band energies (4 atoms, 5×5×5 k-mesh, bands at 5 k-points): 16 s on 16 vCPUs (Intel Xeon).", "r²SCAN+SOC single point with band energies (4 atoms, 5×5×5 k-mesh, with a search for the band edges over many further k-points): 33 s on 16 vCPUs (Intel Xeon).", "r²SCAN+SOC single point with independent-particle optics (4 atoms, 180 k-points, 22,500-point k-mesh for the optics, 52 empty bands): 20 min on 16 vCPUs (Intel Xeon).", "r²SCAN single point with independent-particle optics (4 atoms, 180 k-points, 22,500-point k-mesh for the optics, 26 empty bands): 4.1 min on 16 vCPUs (Intel Xeon).", "r²SCAN single point with independent-particle optics (4 atoms, 144 k-points, 26 empty bands, k·p interpolation between the k-points): 2.0 min on 4 vCPUs (Intel Xeon).", "Together these used 7.0 vCPU-hours."]}}